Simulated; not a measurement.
{"formula": "BaV2F12", "space_group": "C2", "property": "second-order optical susceptibility", "method": {"name": "r²SCAN perturbation theory to third order, for the electrons at low frequency with the ions held, on the structure from r²SCAN+rVV10", "program": "The DFT code, with our own scripts for the figures over directions", "known_error": "In our tests on 17 crystals with gaps over 1.5 eV in r²SCAN, a main entry was typically 15% from the one measured with infrared light and at worst 3 times it, in NaNO₂, and small entries were far rougher."}, "notes": ["The response has local fields but no excitons, and keeps r²SCAN's own gap, which is about 3.5 eV on its k-mesh, though a mesh can miss the band edges.", "d is half of χ⁽²⁾, in Voigt's notation with x along a, y along b and z normal to both. Symmetry, and Kleinman's at low frequency, gives the entries that aren't listed, and all change sign in the inverted crystal.", "A powder's d is Kurtz and Perry's root mean square over orientations, which ignores phase matching. The largest d is a size, without its sign.", "Miller's ratio is the powder's d over the cube of the mean linear susceptibility.", "The remaining notes are on the crystal's structure and ground state.", "The gap of a halide in r²SCAN+rVV10 is typically 25 to 35% too narrow, by our tests."], "values": {"powder_d_pm_per_V": 0.53, "largest_d_with_pump_and_harmonic_polarised_alike_pm_per_V": 0.75, "light_polarised_for_that_d": "along b", "d_pm_per_V": {"d22": 0.75, "d14": -0.48, "d16": -0.35, "d23": -0.02}, "refractive_indices_for_light_polarised": {"at θ = 22° from z and φ = 0° from x": 1.578, "at θ = 68° from z and φ = 180° from x": 1.581, "along b": 1.585}, "miller_ratio_pm_per_V": 0.158}, "structure": {"cell": {"a": 4.798, "b": 9.317, "c": 9.569, "beta": 100.89}, "sites": [["Ba", "2a", 0, 0, 0], ["V", "4c", 0.0091, 0.3045, 0.7324], ["F", "4c", 0.0845, 0.4492, 0.1508], ["F", "4c", 0.1315, 0.1642, 0.6443], ["F", "4c", 0.1946, 0.9138, 0.281], ["F", "4c", 0.2116, 0.3752, 0.4126], ["F", "4c", 0.2343, 0.2402, 0.9044], ["F", "4c", 0.2412, 0.6986, 0.787]], "relaxed_in": "r²SCAN+rVV10", "starting_structure": "a guess, made by putting other elements into another crystal's structure, and relaxing or resizing it with learned potentials"}, "ground_state": {"method": "r²SCAN+rVV10", "program": "dft", "energy_above_hull_meV_per_atom": 0, "magnetic_order": "none"}, "notes_on_the_results": {"notes": ["The remaining notes are on the crystal's structure and ground state.", "The crystal's relaxation began in space group P1 with 15 atoms in the primitive cell, and ended within 0.03 Å of the higher symmetry of space group C2."]}, "run_times": {"this_property": ["r²SCAN DFPT Raman tensors and χ⁽²⁾ with their ground state (15 atoms, 24 k-points, 32-point k-mesh for the density and further k-points of its own for the field's response): 89 s on 16 vCPUs (AMD EPYC)."]}}